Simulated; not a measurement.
{"fragment": "CH3N(CH2)CH2", "formula": "C3H7N", "face": "IrAl(110)", "about": "Part of a network of reactions for the thermal atomic layer deposition of IrAl on itself. The slab was cut from the crystal at rev-vdW-DF2's lattice (a = 3.006 Å), and is 6.5 Å thick, with its lowest 50% of atoms held and Al and Ir outermost. In rev-vdW-DF2 it had the lowest surface energy, by only 1 to 3%, of 8 endings of 5 low-index faces that aren't polar, each in its smallest cell, at chemical potentials midway between those of the film's equilibria with its two neighbouring solids. In rev-vdW-DF2's tests of this slab with Cl, CO and an adatom, a finer k-mesh than the energies' moved an energy of adsorption by up to 0.04 eV (2.2%), a wider cell (where the site was the same) by 0.02 eV (1.0%), and more held layers by 0.08 eV (4.1%), where the percentages are of those energies' mean size.", "method": "Plane-wave PAW DFT. rev-vdW-DF2 made the structures and vibrations, from starts that learned potentials proposed, and r²SCAN+rVV10, optB88-vdW and RPBE are single points on those structures. optB88-vdW is close kin to rev-vdW-DF2, so their agreement shows little, and RPBE has no dispersion, so it binds large fragments too weakly. A star marks what is adsorbed. Each fragment is alone in its cell on a clean face, where a film that grows is crowded and rough. Energies are electronic, with no zero-point energy unless they say so. The slab is Al32Ir32, with its lowest 32 atoms held, in a cell of 1.02 nm² by 22.5 Å, with a dipole correction. Its k-mesh is 2×2 shifted for structures and 3×3 for energies, which are extrapolated from a Gaussian smearing of 0.2 eV. Each energy had a search for lower electronic states. rev-vdW-DF2's also tested for a magnet, and the other methods have spin only where it found one. Free molecules and solids were relaxed in rev-vdW-DF2 too, in cells and meshes of their own, and each method has one cutoff for them and the slab. Atoms count as bonded within 1.22 times the sum of their covalent radii plus 0.1 Å, and hollows of different stacking aren't told apart. Wavenumbers are with the slab held still, so by the reduced mass the stretch of a bond to one of its atoms is too low, by up to about half where that atom is much the lighter.", "search": "The learned potential PET-MAD relaxed 112 starts, which were made by docking it at random sites. It then tried 64 changes to the lowest. Another learned potential relaxed 144 more starts. DFT relaxed 2 of the proposed structures.", "known_errors": ["Against 9 binding energies of H, O and small molecules on Ru, Rh and Ir, derived from measurements, the mean absolute error was 0.33 eV (29% of the mean size) in rev-vdW-DF2, 0.49 (43%) in r²SCAN+rVV10, 0.33 (29%) in optB88-vdW and 0.29 (25%) in RPBE. In rev-vdW-DF2, all of them were too strong. RPBE's error is mostly that of NH₃ and two alkanes, which it binds too weakly or not at all. In rev-vdW-DF2, 7 differences between them of over 0.2 eV (0.61 on average) were 25% off, and 100% had the right sign. So rev-vdW-DF2 missed our pass mark (0.2 eV and 25%, with differences under 50% off and 85% right in sign). Trends between faces are barely tested. No measured case had a halogen, a precursor or a large ligand, or was on Mo or a compound.", "A random 75 early fragments were searched again, about three times as hard and from another seed. In rev-vdW-DF2 that found a state over 0.1 eV lower (3% of a mean formation energy) in 6 of them, by at most 0.8 eV. The larger ones among them had had about 50 to 65 starts on PET-MAD, where later ones have 112."], "formation_energy_eV": {"reaction": "3 CH4(g) + NH3(g) → CH3N(CH2)CH2* + 4 H2(g)", "rev-vdW-DF2": 1.96, "r²SCAN+rVV10": 2.18, "optB88-vdW": 1.98, "RPBE": 3.55, "range": "1.59 eV, 66% of their mean size (0.22 eV without RPBE)", "signs": "agree"}, "in_rev-vdW-DF2": {"bonded": "C to 1 Ir (×2); N to 1 Al", "bonds_to_the_slab_Å": {"C1–Ir(s)": [2.14], "N4–Al(s)": [2.01], "C5–Ir(s)": [2.14]}, "own_bonds_Å": {"C1–N4": 1.5, "N4–C5": 1.5, "N4–C8": 1.48}, "bader_charge_e": -0.58, "bader_charges_e": {"C1": 0.1, "N4": -1.14, "C5": 0.1, "C8": 0.3}, "work_function_eV": {"clean": 5.22, "with_it": 4.41}, "d_band_centre_of_the_bonded_atoms_when_clean_eV": -1.69, "largest_move_of_a_slab_atom_Å": 0.13, "poses_and_their_eV_above_it_on_the_structures_mesh": [["C to 1 Ir (×2); N to 1 Al", 0.0], ["C to 1 Ir (×2); N to 1 Al", 0.17]], "structure_Å": "C1 0.00 0.00 1.88; H2 0.00 -1.02 2.28; H3 -0.65 0.60 2.53; N4 1.40 0.51 1.97; C5 1.42 2.01 1.88; H6 2.39 2.35 2.28; H7 0.63 2.42 2.53; C8 2.12 0.01 3.16; H9 3.15 0.37 3.14; H10 1.62 0.36 4.08; H11 2.13 -1.09 3.13; Ir(s) -0.73 0.18 -0.13; Al(s) 1.98 0.10 0.09; Ir(s) 1.01 2.64 -0.13"}, "run_times": ["a search for a fragment's poses with the learned potential PET-MAD (75 atoms): 416 s on 16 vCPUs (Intel Xeon).", "relaxations with a learned potential, and not DFT (75 atoms): 14 s on one shared H100.", "rev-vdW-DF2 relaxation of a slab, 3 runs (64 to 75 atoms): 18 to 176 s each on 16 vCPUs (AMD EPYC, Intel Xeon).", "rev-vdW-DF2 single point on a slab, with a search for lower electronic states, 3 runs (64 to 75 atoms): 18 to 379 s each on 16 vCPUs (AMD EPYC, Intel Xeon).", "r²SCAN+rVV10 single point on a slab, with a search for lower electronic states, 2 runs (64 to 75 atoms): 67 to 106 s each on 16 vCPUs (AMD EPYC).", "optB88-vdW single point on a slab, with a search for lower electronic states, 2 runs (64 to 75 atoms): 24 to 109 s each on 16 vCPUs (AMD EPYC, Intel Xeon).", "RPBE single point on a slab, with a search for lower electronic states, 2 runs (64 to 75 atoms): 18 to 23 s each on 16 vCPUs (AMD EPYC).", "rev-vdW-DF2 force constants of an adsorbate by finite differences in the DFT code, 2 runs (75 atoms): 380 to 842 s each on 16 vCPUs (AMD EPYC, Intel Xeon)."]}